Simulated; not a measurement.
{"formula": "BaCa3Au", "space_group": "Pm-3m", "property": "electric field gradients and quadrupole couplings", "method": {"name": "r²SCAN", "program": "dft", "known_error": "These runs use the DFT code's usual PAW data, as the ground state did."}, "notes": ["The gradients are for atoms at rest. Vzz is the tensor's principal value of largest size. A coupling is the size of eQVzz/h, for the isotope's tabulated quadrupole moment Q (Stone, IAEA, INDC(NDS)-0833, 2021).", "Spin–orbit coupling is left out, which can move the gradients at and beside Au. In our tests it moved some heavy elements' by next to nothing, and Bi's in Bi₂Se₃ by over half.", "The gradients are those of the magnetic state, whose order, uneven filling of the orbitals or slight distortion can give a site a gradient or an asymmetry that the structure's symmetry forbids. Where it makes a site's atoms differ, the largest is given. An NQR line leaves out the hyperfine field of that order, which would split it.", "The remaining notes are on the crystal's structure and ground state.", "r²SCAN can give a metal moments that are too large, or that the real one lacks, and can choose the wrong order."], "values": {"sites": {"Ba": {"Vzz_1e21_V_per_m2": 0.0}, "Ca": {"Vzz_1e21_V_per_m2": -4.67, "asymmetry": 0.0, "Vzz_axis": "along ⟨100⟩ (towards a neighbouring Au)", "isotope": "43Ca", "quadrupole_coupling_size_MHz": 4.6, "highest_NQR_line_MHz": 0.986}, "Au": {"Vzz_1e21_V_per_m2": 0.0}}}, "structure": {"cell": {"a": 5.899}, "sites": [["Ba", "1a", 0, 0, 0], ["Ca", "3c", 0, 0.5, 0.5], ["Au", "1b", 0.5, 0.5, 0.5]], "relaxed_in": "r²SCAN", "starting_structure": "a calculated one from the Alexandria database"}, "ground_state": {"method": "r²SCAN", "program": "dft", "energy_above_hull_meV_per_atom": null, "magnetic_order": "ferromagnetic"}, "notes_on_the_results": {"notes": ["Among the atoms of Ca, Vzz lies along 3 different directions.", "The remaining notes are on the crystal's structure and ground state.", "We don't give the energy above the hull and the band gap with spin–orbit coupling, which are in doubt."]}, "run_times": {"this_property": ["r²SCAN single point with electric field gradients (5 atoms, 2,048 k-points, spin-polarised): 2.9 min on 4 vCPUs (Intel Xeon).", "r²SCAN single point with electric field gradients on a coarser k-mesh as a check (5 atoms, 11×11×11 k-mesh, spin-polarised): 34 s on 4 vCPUs (Intel Xeon).", "Together these used 14 vCPU-minutes."]}}